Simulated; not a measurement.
{"formula": "Ca2ScNbO6", "space_group": "P2_1/c", "property": "effective masses", "method": {"name": "r²SCAN without spin–orbit coupling or phonons, as the bare bands' conductivity masses, averaged over each edge's carriers at 300 K", "program": "The DFT code and BoltzTraP2 26.3.1", "known_error": "We have no test on bands as narrow as its holes', whose masses depend strongly on the functional, and whose real carriers often hop as small polarons, while in our tests the electrons' masses of 12 semiconductors were 8% off HSE06's."}, "notes": ["A carrier's mass is the harmonic mean over directions.", "The distance to the next band is the least at one k-point, among the states within 0.1 eV of the edge.", "The remaining notes are on the crystal's structure and ground state.", "In a wide-gap oxide of Ti, V, Nb, Ta, Mo or W, the gap in r²SCAN is typically 0 to 15% below the measured edge of absorption, by our tests."], "values": {"electron_mass_mₑ": 1.1, "electron_masses_by_direction_mₑ": {"along b": 1.0, "at 20° from the normal to the ab plane": 1.1, "at 15° from [10−1]": 1.2}, "electron_density_of_states_mass_mₑ": 1.1, "effective_density_of_conduction_states_at_300_K_per_cm3": 2.9e+19, "conduction_bottom_at": "Γ", "distance_to_the_next_conduction_band_eV": 0.04, "hole_mass_mₑ": 5.1, "hole_masses_by_direction_mₑ": {"at 17° from the normal to the ab plane": 3.6, "at 17° from a": 5.3, "along b": 7.8}, "hole_density_of_states_mass_mₑ": 9.3, "effective_density_of_valence_states_at_300_K_per_cm3": 7.2e+20, "valence_top_at": "Γ", "distance_to_the_next_valence_band_eV": 0.0}, "structure": {"cell": {"a": 5.485, "b": 5.658, "c": 9.581, "beta": 124.96}, "sites": [["Ca", "4e", 0.2615, 0.0516, 0.7486], ["Sc", "2a", 0, 0, 0], ["Nb", "2d", 0.5, 0, 0.5], ["O", "4e", 0.1591, 0.0339, 0.2571], ["O", "4e", 0.2576, 0.6962, 0.0495], ["O", "4e", 0.3604, 0.2104, 0.0539]], "relaxed_in": "r²SCAN", "starting_structure": "a calculated one from the Materials Project"}, "ground_state": {"method": "r²SCAN", "program": "dft", "energy_above_hull_meV_per_atom": 0, "magnetic_order": "none"}, "run_times": {"this_property": ["r²SCAN single point with band energies, 6 runs (20 atoms, 36 k-points): from 12 s (bands at 67 k-points) to 27 s (bands at 290 k-points) on 16 vCPUs (AMD EPYC), summing to 1.7 min.", "BoltzTraP2, band interpolation and Boltzmann transport (20 atoms, 14 bands, 708 irreducible k-points): 32 s on 4 vCPUs (Intel Xeon).", "Together these used 30 vCPU-minutes."]}}